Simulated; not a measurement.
{"formula": "Tl8TeCl6", "space_group": "R-3", "property": "Bader charges", "method": {"name": "r²SCAN+rVV10, with Bader's analysis of the density", "program": "our DFT code", "known_error": "In our tests on over 100 crystals, our DFT code's and VASP's mean charges of an element differed by 0.01 e in the median, and by about 0.3 e at most, in perchlorates, where our DFT code's match a calculation with all the electrons."}, "notes": ["Sites are numbered by element in the order of the structure's list, and are given only where an element's atoms differ by 0.05 e or more.", "A Bader charge is not an oxidation state: in a salt it's usually smaller, and in an alloy it also counts how the atoms share the space.", "Our own script averages the atoms' charges, and gives any maximum of the density on a bond between two like atoms of a non-metal or metalloid to those atoms.", "The values leave out spin–orbit coupling.", "The remaining notes are on the crystal's structure and ground state.", "Without spin–orbit coupling, the gap in r²SCAN+rVV10 of a halide of Tl or Pb is typically about 10% too narrow.", "With spin–orbit coupling a gap in r²SCAN+rVV10 is usually too narrow, so it needn't be nearer the real one than the gap without."], "structure": {"cell": {"a": 13.149, "c": 9.79}, "sites": [["Tl", "6c", 0, 0, 0.3315], ["Tl", "18f", 0.0541, 0.255, 0.161], ["Te", "3a", 0, 0, 0], ["Cl", "18f", 0.0611, 0.2563, 0.6738]], "relaxed_in": "r²SCAN+rVV10", "starting_structure": "a calculated one from the Alexandria database"}, "values": {"mean_charges_e": {"Tl": 0.64, "Te": -0.81, "Cl": -0.72}, "charges_of_unlike_sites_e": {"Tl1": 0.58, "Tl2": 0.66}, "mean_basin_volumes_Å3": {"Tl": 31.5, "Te": 43.3, "Cl": 32.2}}, "ground_state": {"method": "r²SCAN+rVV10", "program": "our DFT code", "energy_above_hull_meV_per_atom": 88, "magnetic_order": "none"}, "run_times": {"this_property": ["Our DFT code, r²SCAN+rVV10 single point with Bader charges (15 atoms, 100 k-points): 15 s on 16 vCPUs (Intel Xeon)."]}}